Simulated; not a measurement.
{"formula": "HfZr4Rh", "space_group": "C2/m", "property": "orbital make-up of the electronic states", "method": {"name": "r²SCAN, with Löwdin's projections of the states", "program": "our DFT code", "known_error": "In our tests on 61 crystals, our DFT code and VASP agreed within 0.05 eV on a centre and 1 point on a share nine times in ten, but another choice of orbitals often changes a share by 10 to 60% of itself, and typically moves a centre by 0.1 eV, or by 0.3 for an early metal's d and 0.7 for a metal's p."}, "notes": ["Our DFT code projects the states on free atoms' orbitals, made orthogonal by Löwdin's method, and our own script averages over energy, so counts and shares are approximate.", "A shell's centre is the mean energy of the middle 80% of its filled states, over all its element's atoms, and its marks are the means around their 10% and 90% points. Its count includes its share of the bonds, so a formally empty shell has one too.", "Energies are from the Fermi level, and states are counted down to −12 eV, or −17 for Hf 5d and Zr 4d. A shell may have gaps between its marks, so its centre is a mean and needn't be a level. Weight in a distant band can pull a mark far out, and the centre too.", "Densities of states are of both spins, and are converged to about 5%, except beside narrow peaks and in dips. Those at the Fermi level are averaged over about 0.1 eV, so beside a steep edge they take in its tail.", "The rest of the states lies in shells that aren't named, such as most elements' outer s, or in no orbital, as between the atoms. Most metals' empty p shells aren't projected on, so their neighbours' counts and shares take in part of that weight.", "These states are calculated without spin–orbit coupling, which would split Hf 5d."], "structure": {"cell": {"a": 10.332, "b": 4.912, "c": 5.962, "beta": 123.72}, "sites": [["Hf", "2a", 0, 0, 0], ["Zr", "4i", 0.2984, 0, 0.6613], ["Zr", "4i", 0.3489, 0, 0.1874], ["Rh", "2c", 0, 0, 0.5]], "relaxed_in": "r²SCAN", "starting_structure": "a calculated one from the Alexandria database"}, "values": {"filled_shells": {"Hf 5d": {"electrons_per_atom": 2.9, "centre_eV": -1.74, "lower_mark_eV": -3.5, "upper_mark_eV": -0.4}, "Zr 4d": {"electrons_per_atom": 3.1, "centre_eV": -1.79, "lower_mark_eV": -3.7, "upper_mark_eV": -0.4}, "Rh 4d": {"electrons_per_atom": 8.2, "centre_eV": -3.25, "lower_mark_eV": -3.9, "upper_mark_eV": -2.0}}, "states_at_the_fermi_level_per_eV_per_atom": 0.85, "mean_states_per_eV_per_atom_in_ranges_from_the_fermi_level": {"−1.5 to 0 eV": 0.95, "−0.3 to 0 eV": 0.75, "0 to 0.3 eV": 1.09, "0 to 1.5 eV": 1.18}, "shares_at_the_fermi_level_percent": {"Zr 4d": 66, "Hf 5d": 13, "Rh 4d": 6, "the rest": 15}, "states_at_the_fermi_level_per_eV_per_atom_of_its_element": {"Hf 5d": 0.65, "Zr 4d": 0.83, "Rh 4d": 0.32}}, "ground_state": {"method": "r²SCAN", "program": "our DFT code", "energy_above_hull_meV_per_atom": 68, "magnetic_order": "none"}, "notes_on_the_results": {"notes": ["Within 1.5 eV of the Fermi level the density of states, per eV and atom and averaged over about 0.1 eV, is highest (1.57) at +0.55 eV. Within 1.5 eV of the Fermi level it is lowest (0.69) at −0.25 eV."]}, "run_times": {"this_property": ["Our DFT code, r²SCAN single point with density of states (6 atoms, 9×9×9 k-mesh, 17×17×17 k-mesh for the density of states): 44 s on 16 vCPUs (AMD EPYC)."]}}